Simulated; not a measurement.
{"material": "amorphous SiO₂/largely crystalline HfO₂ with an oxide layer of 75% Ba and 25% Cs", "family": "dipole layers between amorphous silica and largely crystalline hafnia", "design": {"dopant": "Ba", "codopant": "Cs", "share": 25}, "added_cations_1e14_per_cm2": {"Ba": 5.44, "Cs": 1.81}, "method": "Learned potentials made this structure. NEP89 quenched the two films, and PET-MAD relaxed them, and then, with every mass set to 25 u, melted the middle of the stack at 5000 K, held it at 3200 K for 4.5 ps, cooled it to 1400 K in 9 ps and then to 100 K, and relaxed it. r²SCAN at 500 eV (PAW, Γ point, dipole correction) then relaxed it for up to 12 steps, towards 0.12 eV/Å. Atoms tagged 0 stayed where the potentials put them, and those tagged 2 moved as one body. The undoped stacks' and crystalline oxides' values were calculated beforehand in the DFT code, with the same PAW files. A threshold shift is the vacuum step of a blank, which is the same stack with a layer of HfO₂, less this stack's.", "check_against_measurements": "This method missed its check: for six elements, differences between mean shifts were 0.32 V off, where 0.25 was allowed and predicting no change gives 0.44. That supports a large change's direction, and not its size. The other quantities are unchecked. No measured shift was compared for Ba. No measured shift was compared for Cs.", "limits": "There is no silicon channel, gate metal or fixed charge, and the layer was put at the interface by hand. The potentials have no explicit long-range electrostatics. PET-MAD's energies favour large dipoles more than r²SCAN's do, so it probably exaggerates differences between layers. The slab's free faces can set its gap. The melt's height is fixed by an assumed volume for each oxide, which the added thickness mostly repeats.", "note": "This is one small glass. Its step scatters from glass to glass by 0.6 to 1.2 V, depending on the layer, so only the mean of many is a prediction. A state's shares are as the DFT code divides it among the atoms, and another division would give other shares.", "zero_of_the_shifts": "The blank only adds HfO₂ to HfO₂, which should shift nothing, yet its vacuum step lies 0.26 ± 0.05 V from that of the stack with no layer, for an unknown cause. So the zero of these shifts is unsure by about that much, and those from the blank were mostly more negative than the measured ones.", "threshold_shift_of_all_cells_V": {"mean": -1.542, "standard_error": 0.089, "cells": 127, "mean_from_the_stack_with_no_layer": -1.273}, "r2SCAN": {"vacuum_step_hafnia_less_silica_eV": -2.071, "slab_gap_eV": 3.642, "highest_filled_state_shares": {"O": 0.94, "Si": 0.02, "Hf": 0.01, "Cs": 0.0, "Ba": 0.03}, "lowest_empty_state_shares": {"O": 0.4, "Si": 0.0, "Hf": 0.6, "Cs": 0.0, "Ba": 0.0}, "threshold_shift_V": 0.147, "largest_force_left_eV_per_angstrom": 0.071, "dopants": {"Ba": {"effective_coordination_number": 5.33, "oxygen_bond_angstrom": 2.702, "share_of_its_oxygens_on_Si": 0.67, "share_of_its_oxygens_on_Hf": 0.46}, "Cs": {"effective_coordination_number": 5.35, "oxygen_bond_angstrom": 3.101, "share_of_its_oxygens_on_Si": 0.92, "share_of_its_oxygens_on_Hf": 0.23}}, "Si_O_Si_bridges": 41, "oxygens_on_one_Si": 14, "O_O_bonds": 0}, "structure_from_the_learned_potentials": {"cell_angstrom": [10.5, 10.5, 30.0], "elements": "O O O O O Si O Si O O O O Si O Si O Si O Si O O O O Si O Si Si Si O Si O O O Si O Si Si O Si Si O O Si O O Si O Si O O O O O O O Si Si O O O O Si O O O O O O Si O O Si O O O O Hf O Hf Hf Hf Hf O O O O O O O Hf O O O O O O Hf O Hf Hf O O O O O O Hf O O O O Hf O Hf O O O Hf O Hf O O O O Hf O O O O O Hf Hf Hf O O Hf Hf O O Hf O Hf Hf Hf Cs O Ba Ba Ba Ba Ba O O O O O O Ba Cs", "tags": "111010001010100110011111111010010001111111010010001100111010000001000010112111222221212221211121221211112122112121212222221122122212111112112112111111111111111", "positions_angstrom": [[4.985, 1.134, 10.626], [2.576, 7.61, 9.861], [6.566, 5.53, 11.506], [7.817, 4.798, 8.051], [1.967, 5.074, 10.361], [1.522, 1.25, 6.3], [5.402, 3.393, 7.794], [4.64, 0.647, 6.431], [4.185, 7.182, 15.688], [2.52, 8.545, 5.48], [4.583, 4.623, 9.769], [1.077, 5.396, 6.781], [4.699, 0.038, 9.464], [9.558, 6.74, 8.012], [8.636, 4.002, 6.895], [9.595, 0.908, 9.3], [2.493, 6.473, 11.046], [3.071, 0.876, 6.186], [10.462, 2.067, 8.654], [1.527, 7.996, 15.259], [1.59, 7.014, 12.207], [7.474, 7.062, 9.408], [4.089, 1.319, 13.058], [7.353, 1.012, 16.363], [7.13, 9.93, 16.151], [8.748, 8.49, 12.232], [2.647, 7.239, 16.14], [1.106, 8.886, 6.197], [8.461, 4.491, 13.061], [4.436, 5.568, 5.799], [0.708, 10.421, 5.737], [0.496, 2.95, 9.896], [4.964, 9.688, 5.798], [10.241, 6.297, 6.593], [1.336, 2.779, 5.694], [6.95, 8.496, 9.959], [5.063, 4.98, 11.262], [8.134, 0.901, 11.541], [4.17, 2.126, 11.696], [8.772, 0.037, 10.362], [3.999, 6.12, 11.702], [8.971, 5.146, 10.4], [2.011, 4.146, 6.327], [9.654, 9.313, 11.114], [1.316, 8.785, 7.824], [4.153, 4.334, 8.279], [0.981, 3.705, 12.446], [5.995, 3.208, 6.27], [0.04, 7.7, 5.815], [4.352, 5.691, 7.42], [7.806, 9.718, 9.337], [8.924, 9.129, 13.673], [7.597, 3.036, 6.164], [9.241, 5.176, 5.925], [3.094, 10.154, 9.473], [1.542, 3.608, 10.96], [8.172, 5.455, 11.836], [9.753, 3.099, 7.636], [7.191, 8.581, 11.608], [5.626, 4.54, 5.405], [3.855, 8.33, 7.719], [4.02, 8.399, 6.089], [4.667, 7.1, 5.353], [5.421, 1.825, 5.666], [1.115, 1.322, 7.845], [5.43, 9.093, 9.79], [2.792, 3.655, 7.68], [5.012, 0.698, 8.016], [2.661, 8.774, 8.741], [3.067, 4.83, 5.285], [2.808, 2.552, 10.926], [8.626, 5.834, 8.981], [2.657, 7.946, 17.66], [5.753, 5.196, 21.032], [2.23, 2.051, 24.714], [3.721, 5.773, 19.031], [4.002, 9.67, 20.637], [5.498, 8.518, 20.149], [7.48, 8.449, 24.287], [2.228, 5.863, 23.191], [0.48, 8.45, 24.289], [0.48, 3.198, 24.289], [7.48, 6.976, 22.899], [9.247, 0.098, 20.936], [0.479, 9.7, 22.704], [2.077, 3.195, 20.461], [0.48, 1.727, 22.899], [5.731, 7.304, 24.713], [0.48, 4.45, 22.706], [1.052, 4.134, 17.214], [9.228, 9.743, 24.66], [5.674, 0.481, 21.061], [2.119, 5.666, 21.085], [2.062, 5.659, 16.361], [9.229, 2.051, 24.713], [9.267, 2.997, 20.906], [3.98, 8.449, 24.29], [7.479, 1.726, 22.899], [5.736, 1.482, 19.047], [5.729, 5.862, 23.191], [10.393, 3.174, 18.703], [4.357, 2.847, 19.531], [7.783, 5.275, 18.794], [10.379, 3.826, 15.745], [2.229, 7.302, 24.715], [8.037, 8.055, 19.545], [5.729, 0.613, 23.188], [9.23, 7.302, 24.714], [7.394, 0.212, 19.084], [0.231, 8.121, 19.365], [3.978, 4.448, 22.708], [0.621, 9.69, 20.54], [7.479, 9.7, 22.703], [2.11, 6.948, 19.278], [3.978, 9.699, 22.706], [6.032, 1.711, 17.103], [2.227, 9.744, 24.663], [2.229, 0.614, 23.189], [0.48, 6.977, 22.9], [9.23, 0.614, 23.188], [5.729, 2.053, 24.714], [5.729, 4.494, 24.665], [7.253, 2.734, 19.476], [9.271, 5.651, 20.976], [7.479, 3.198, 24.289], [3.98, 1.726, 22.9], [0.612, 5.543, 18.854], [3.979, 6.975, 22.903], [7.477, 4.45, 22.706], [2.226, 4.493, 24.666], [7.59, 4.39, 20.558], [9.23, 5.863, 23.19], [7.268, 9.463, 20.591], [0.58, 0.598, 19.075], [9.084, 6.822, 16.918], [2.396, 1.716, 19.157], [3.866, 4.533, 20.524], [9.229, 4.492, 24.662], [2.257, 0.458, 21.046], [9.118, 1.61, 19.283], [5.73, 9.744, 24.662], [0.346, 4.235, 20.556], [9.228, 6.692, 18.841], [3.98, 3.198, 24.29], [4.234, 3.678, 15.057], [2.34, 2.647, 17.42], [6.353, 0.032, 13.344], [5.699, 8.001, 17.459], [9.528, 2.255, 13.219], [9.823, 9.124, 16.13], [8.023, 4.152, 16.381], [8.705, 1.436, 17.248], [7.514, 1.818, 14.956], [3.931, 0.305, 18.93], [2.416, 8.443, 20.598], [4.972, 3.543, 12.041], [8.907, 6.87, 12.275], [0.374, 5.865, 13.958], [1.931, 9.733, 12.628]]}, "structure_after_r2SCAN": {"cell_angstrom": [10.5, 10.5, 30.0], "elements": "O O O O O Si O Si O O O O Si O Si O Si O Si O O O O Si O Si Si Si O Si O O O Si O Si Si O Si Si O O Si O O Si O Si O O O O O O O Si Si O O O O Si O O O O O O Si O O Si O O O O Hf O Hf Hf Hf Hf O O O O O O O Hf O O O O O O Hf O Hf Hf O O O O O O Hf O O O O Hf O Hf O O O Hf O Hf O O O O Hf O O O O O Hf Hf Hf O O Hf Hf O O Hf O Hf Hf Hf Cs O Ba Ba Ba Ba Ba O O O O O O Ba Cs", "tags": "111010001010100110011111111010010001111111010010001100111010000001000010112111222221212221211121221211112122112121212222221122122212111112112112111111111111111", "positions_angstrom": [[4.958, 1.151, 10.617], [2.568, 7.599, 9.854], [6.5, 5.543, 11.489], [7.817, 4.798, 8.051], [1.875, 5.085, 10.439], [1.522, 1.25, 6.3], [5.402, 3.393, 7.794], [4.64, 0.647, 6.431], [3.714, 6.932, 15.574], [2.52, 8.545, 5.48], [4.526, 4.622, 9.78], [1.077, 5.396, 6.781], [4.676, 0.049, 9.454], [9.558, 6.74, 8.012], [8.636, 4.002, 6.895], [9.588, 0.894, 9.265], [2.445, 6.498, 11.061], [3.071, 0.876, 6.186], [10.462, 2.067, 8.654], [1.107, 7.912, 15.285], [1.548, 7.065, 12.214], [7.442, 7.034, 9.372], [3.919, 1.302, 12.993], [6.854, 0.991, 16.126], [6.695, 9.917, 15.793], [8.692, 8.512, 12.19], [2.216, 7.088, 16.12], [1.106, 8.886, 6.197], [8.364, 4.494, 13.032], [4.436, 5.568, 5.799], [0.708, 10.421, 5.737], [0.438, 2.954, 9.911], [4.964, 9.688, 5.798], [10.241, 6.297, 6.593], [1.336, 2.779, 5.694], [6.925, 8.48, 9.888], [4.998, 4.977, 11.27], [8.047, 0.857, 11.439], [4.096, 2.132, 11.656], [8.741, 0.008, 10.283], [3.947, 6.126, 11.71], [8.95, 5.166, 10.415], [2.011, 4.146, 6.327], [9.615, 9.291, 11.063], [1.316, 8.785, 7.824], [4.153, 4.334, 8.279], [0.935, 3.58, 12.471], [5.995, 3.208, 6.27], [0.04, 7.7, 5.815], [4.352, 5.691, 7.42], [7.807, 9.667, 9.245], [8.828, 9.204, 13.609], [7.597, 3.036, 6.164], [9.241, 5.176, 5.925], [3.079, 10.157, 9.474], [1.488, 3.588, 10.971], [8.099, 5.479, 11.809], [9.753, 3.099, 7.636], [7.157, 8.563, 11.534], [5.626, 4.54, 5.405], [3.855, 8.33, 7.719], [4.02, 8.399, 6.089], [4.667, 7.1, 5.353], [5.421, 1.825, 5.666], [1.115, 1.322, 7.845], [5.416, 9.112, 9.776], [2.792, 3.655, 7.68], [5.012, 0.698, 8.016], [2.661, 8.774, 8.741], [3.067, 4.83, 5.285], [2.778, 2.583, 10.844], [8.626, 5.834, 8.981], [2.31, 7.761, 17.64], [5.106, 4.921, 20.759], [1.557, 1.758, 24.464], [2.927, 5.301, 18.736], [3.315, 9.388, 20.339], [4.825, 8.261, 19.831], [6.807, 8.156, 24.037], [1.556, 5.57, 22.942], [-0.193, 8.157, 24.039], [-0.193, 2.906, 24.039], [6.807, 6.683, 22.649], [8.575, -0.166, 20.683], [-0.194, 9.408, 22.454], [1.491, 2.892, 20.381], [-0.192, 1.434, 22.649], [5.058, 7.011, 24.463], [-0.193, 4.158, 22.456], [0.543, 3.905, 17.06], [8.555, 9.45, 24.41], [4.987, 0.176, 20.81], [1.45, 5.405, 20.839], [1.51, 5.548, 16.336], [8.556, 1.758, 24.463], [8.644, 2.756, 20.627], [3.308, 8.156, 24.04], [6.806, 1.433, 22.649], [5.059, 1.192, 18.771], [5.056, 5.57, 22.941], [10.133, 2.711, 18.614], [3.698, 2.55, 19.283], [7.324, 4.81, 18.47], [9.865, 3.698, 15.598], [1.556, 7.009, 24.465], [7.395, 7.664, 19.537], [5.056, 0.32, 22.938], [8.557, 7.009, 24.464], [6.713, -0.151, 18.768], [-0.395, 7.823, 19.025], [3.305, 4.156, 22.458], [-0.037, 9.362, 20.282], [6.806, 9.407, 22.453], [1.466, 6.642, 19.048], [3.305, 9.406, 22.456], [5.477, 1.556, 16.865], [1.554, 9.451, 24.413], [1.556, 0.321, 22.94], [-0.193, 6.684, 22.65], [8.557, 0.321, 22.938], [5.056, 1.76, 24.464], [5.056, 4.202, 24.415], [6.564, 2.337, 19.437], [8.621, 5.362, 20.755], [6.806, 2.905, 24.039], [3.307, 1.434, 22.65], [-0.093, 5.243, 18.62], [3.306, 6.682, 22.653], [6.804, 4.157, 22.456], [1.554, 4.2, 24.416], [6.943, 4.102, 20.294], [8.557, 5.57, 22.94], [6.576, 9.196, 20.351], [-0.091, 0.181, 18.773], [8.217, 6.834, 16.758], [1.644, 1.495, 18.931], [3.226, 4.198, 20.289], [8.556, 4.199, 24.412], [1.554, 0.16, 20.787], [8.494, 1.344, 19.1], [5.057, 9.451, 24.412], [-0.249, 3.966, 20.344], [8.558, 6.419, 18.619], [3.307, 2.905, 24.04], [3.708, 3.435, 15.016], [1.807, 2.386, 17.155], [6.154, -0.045, 13.136], [5.359, 7.982, 17.133], [9.364, 2.171, 13.177], [9.409, 9.075, 16.147], [7.45, 4.324, 15.745], [8.145, 1.334, 17.104], [7.086, 1.863, 14.768], [3.228, 0.063, 18.679], [1.73, 8.135, 20.391], [4.905, 3.538, 12.05], [8.828, 6.885, 12.292], [0.269, 5.776, 13.838], [1.749, 9.729, 12.812]]}, "run_times": ["melt and quench of 2 cells with the learned potential PET-MAD, 64 runs (159 atoms): 1,975 to 6,452 s each on 4 vCPUs (AMD EPYC, Intel Xeon).", "r²SCAN relaxation, 127 runs (159 atoms): 155 to 1,009 s each on 16 vCPUs (AMD EPYC, Intel Xeon).", "HSE06 single point, 4 runs (159 atoms): 439 to 896 s each on 16 vCPUs (AMD EPYC, Intel Xeon).", "r²SCAN relaxation (159 atoms): 468 s on 16 vCPUs (AMD EPYC)."]}